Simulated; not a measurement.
{"material": "amorphous Hf₆₁Ba₃₉ oxide", "nominal_atomic_percent": {"Ba": 14.94, "Hf": 23.37, "O": 61.69}, "how_its_cells_were_made": "The learned potential PET-MAD-S 1.6 cooled 6 melts of about 100 atoms (starting temperature 4400 to 4500 K) at 97 to 99 K/ps, with its pressure corrected to DFT's, to 45% of their starting temperature, and then to 300 K in a few ps. VASP, in r²SCAN+rVV10 without spin, then relaxed each glass's atoms and volume at 0 K. Springs kept the hot anions from pairing. So fast a quench leaves more disorder than a real glass has, and the composition may really crystallise or unmix.", "cell": "Number 2 of 6. One cell's values scatter about the glass's.", "atoms_in_the_cell": {"Ba": 15, "Hf": 24, "O": 63}, "structure": {"method": "A learned potential's quench, last relaxed in r²SCAN+rVV10 by our DFT code.", "cubic_cell_side_angstrom": 11.942, "positions_angstrom": {"Ba": [[5.75, 0.92, 10.46], [8.71, 7.41, 5.44], [2.16, 3.78, 8.19], [4.16, 6.94, 5.26], [10.19, 5.69, 2.33], [11.86, 8.51, 7.9], [3.93, 2.58, 5.03], [11.02, 1.51, 5.69], [8.94, 7.49, 10.73], [2.94, 5.15, 1.88], [7.76, 3.11, 3.91], [4.25, 9.72, 11.82], [9.08, 3.15, 10.94], [5.36, 11.79, 6.7], [2.94, 6.49, 10.43]], "Hf": [[1.33, 11.77, 2.49], [11.77, 2.6, 2.26], [0.46, 7.99, 4.18], [3.63, 1.62, 0.99], [8.47, 10.69, 8.18], [0.92, 2.06, 11.11], [11.1, 0.21, 9.07], [3.62, 9.24, 8.3], [0.38, 7.99, 0.36], [10.05, 10.92, 11.88], [11.77, 5.12, 11.11], [6.56, 5.96, 1.96], [2.53, 10.29, 5.13], [8.16, 2.2, 7.37], [4.74, 11.24, 2.96], [0.94, 5.02, 4.91], [2.44, 0.25, 8.87], [6.27, 7.64, 8.52], [8.07, 11.26, 4.69], [7.63, 9.47, 1.63], [6.36, 4.52, 8.31], [10.26, 4.6, 7.58], [5.65, 4.51, 11.24], [10.53, 10.13, 3.16]], "O": [[2.9, 10.78, 7.04], [1.68, 8.55, 5.71], [7.9, 5.61, 3.43], [6.8, 6.1, 9.77], [0.12, 7.02, 10.46], [9.15, 10.94, 1.76], [0.66, 4.07, 3.22], [10.0, 11.64, 4.29], [11.49, 8.29, 2.3], [5.29, 0.56, 1.29], [7.86, 8.82, 8.65], [10.88, 9.23, 11.52], [0.94, 10.21, 3.76], [6.65, 3.17, 10.02], [7.68, 10.27, 6.31], [6.26, 2.97, 6.97], [1.59, 3.96, 10.8], [0.82, 10.96, 8.88], [5.12, 8.77, 7.15], [2.76, 1.07, 10.81], [0.47, 1.24, 3.58], [4.58, 4.71, 9.3], [4.02, 10.97, 9.42], [11.2, 0.67, 11.11], [10.04, 6.5, 7.49], [10.75, 8.96, 4.85], [9.95, 1.69, 8.27], [8.4, 4.06, 8.4], [11.65, 11.08, 1.56], [2.73, 4.63, 5.72], [3.09, 11.38, 1.61], [8.44, 9.48, 3.58], [3.29, 1.5, 7.6], [4.14, 9.65, 4.28], [10.32, 10.93, 7.54], [2.32, 7.84, 8.42], [9.43, 11.26, 9.94], [9.96, 2.89, 2.81], [0.04, 4.09, 6.5], [11.36, 6.36, 4.79], [3.54, 2.66, 2.59], [8.18, 1.05, 5.73], [9.91, 5.39, 11.74], [7.74, 7.52, 1.33], [7.05, 4.38, 0.8], [6.28, 6.19, 7.11], [0.6, 6.06, 0.87], [5.73, 9.79, 1.97], [4.44, 3.09, 11.86], [3.09, 0.09, 4.17], [11.13, 4.3, 9.35], [4.78, 8.26, 9.71], [8.08, 9.92, 11.71], [6.24, 0.02, 4.09], [5.07, 5.76, 3.21], [11.5, 3.21, 0.31], [5.0, 6.09, 0.35], [1.88, 6.55, 3.86], [1.43, 1.52, 1.12], [2.21, 8.45, 0.17], [7.3, 0.39, 8.34], [0.79, 1.62, 9.09], [9.27, 3.43, 6.1]]}}, "density": {"method": "The volume that VASP's r²SCAN+rVV10 gave after the learned potential's quench.", "known_error": "It was 4% from the measured density (root mean square) in 45 oxide glasses and dense films.", "g_per_cm3": 7.17}, "thermal_conductivity": {"method": "Calculated by the harmonic theory of Allen and Feldman, in r²SCAN+rVV10 without spin, by our plane-wave PAW DFT code. That relaxed the cell's atoms again at its volume, to 0.003 eV/Å, and found its force constants by perturbation theory, at 500 eV and Γ. They were interpolated to 4×4×4 wavevectors, with the long-ranged forces of the Born charges. A mode's diffusivity sums its couplings to the others by the heat flux, and we gave that sum's delta function a Gaussian's standard deviation of 0.86 meV, which is four spacings of the lower half of the modes. The modes have Bose–Einstein statistics, and the structure is frozen at every temperature. Anharmonicity, the long free paths of sound waves, any electrons' heat and a film's interfaces are left out.", "known_error": "It usually reads low, and it failed its check on films. For about 55 bulk oxide glasses at room temperature, it gave a median 0.8 of the measured value, and 0.65 to 1.1 for eight in ten. About a quarter of those were measured as diffusivities, which we multiplied by our own heat capacities. For 19 oxide and nitride films the median was 0.8 too, but that range was 0.5 to 1.6, and it predicted the changes between one laboratory's films no better than assuming none. In–Zn and In–Ga–Zn oxides read 0.45 to 0.75, and no oxide of Hf or Zr could be checked. Other temperatures are nearly unchecked, and the cold values can be much lower still, as Si₃N₄'s was at 100 K.", "at_300_k_w_per_m_k": 0.547, "along_x_y_and_z_at_300_k_w_per_m_k": [0.569, 0.525, 0.546], "by_temperature_w_per_m_k": {"100 K": 0.321, "150 K": 0.407, "200 K": 0.47, "250 K": 0.515, "300 K": 0.547, "400 K": 0.586, "500 K": 0.607, "600 K": 0.62}}, "dielectric_response": {"method": "Perturbation theory in r²SCAN+rVV10 by our DFT code, on a shifted 2×2×2 mesh, with the ions' part from the harmonic modes at Γ. One soft mode can dominate that part in a cell.", "known_error": "These weren't themselves checked against measurements. In 356 oxide cells both constants were a median 2% above those of a method in VASP, whose static constant erred by about 25% against measured oxides. That one was 1.6 to 1.8 times too high for five of nine films with much La or Zr, and only 0.4 to 0.6 of the four highest measured constants, those of Nb₂O₅, SrTa₂O₆, LaLuO₃ and a bismuth borate.", "electronic_dielectric_constant": 3.64, "static_dielectric_constant": 15.4, "mean_born_charges_e": {"Ba": 2.75, "Hf": 4.42, "O": -2.34}}, "run_times": ["r²SCAN+rVV10 relaxation, perturbation theory with a field and Allen–Feldman sums in our DFT code (102 atoms): 1,175 s on 16 vCPUs (AMD EPYC)."]}